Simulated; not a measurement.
{"formula": "C13H8I2O", "space_group": "Ccc2", "property": "relaxed structure and formation energy", "method": {"name": "r²SCAN+rVV10", "program": "dft", "known_error": "On molecular and organic crystals with hydrogen in our tests, none with a Hubbard U, it put 14 formation energies 0.1 eV per atom below their measured enthalpies, and made volumes 5% too small, on average. Its competing phases and elements may have used any of our builds. Put on one zero, their energies agreed within 0.13 meV per atom in nine of ten, but about one magnetic run in fifty ended in another state."}, "notes": ["The values with spin–orbit coupling rest on a further run, with no atom moved. All the others leave it out.", "The hull is built from a list of measured and predicted phases of these elements, in the same method. Most of those were relaxed by a learned potential and then loosely by DFT, which in a few left the potential's cell as it was.", "The formation energy leaves out zero-point energy, which matters with so much hydrogen.", "The cohesive energy is relative to free atoms, and not to free molecules.", "An organic compound can lie far above the hull and still keep, since its bonds change only over high barriers.", "The groups are judged by their atoms' distances, and leave out bonds to metals.", "A label such as C1 counts that element's sites, in the structure's order.", "The formation energy is relative to graphite, H₂ molecules, O₂ molecules and solid I₂.", "Our list of phases has no other structure of this formula, so none was compared.", "In a crystal of molecules, the gap in r²SCAN+rVV10 was typically 35 to 45% narrower than by G₀W₀ in our tests.", "With spin–orbit coupling a gap in r²SCAN+rVV10 is usually too narrow, so it needn't be nearer the real one than the gap without."], "values": {"formation_energy_eV_per_atom": 0.007, "energy_above_hull_meV_per_atom": 224, "cohesive_energy_eV_per_atom": 5.19, "band_gap_eV": 2.74, "gap_is_direct": false, "least_direct_gap_eV": 2.78, "density_g_per_cm3": 2.43, "volume_Å3_per_atom": 12.36, "magnetic_order": "none", "formation_energy_with_spin_orbit_eV_per_atom": 0.008, "band_gap_with_spin_orbit_eV": 2.63, "least_direct_gap_with_spin_orbit_eV": 2.65, "covalent_groups_of_non_metals_per_formula_unit": {"C13H8I2O": 1}, "dimensions_of_bonding": 0, "is_polar": true, "nearest_neighbours_Å": {"C–H": 1.08, "C–O": 1.23, "C–C": 1.39, "C–I": 2.1}, "neighbours": {"C1": "1 O at 1.23 Å and 2 C at 1.49 Å", "C2, C3, C4 and C5": "1 H at 1.08 Å and 2 C at 1.39 to 1.40 Å (C–C–C 119 to 121°)", "C6": "2 C at 1.39 Å (121° apart) and 1 I at 2.10 Å", "C7": "3 C (2 at 1.40 and 1 at 1.49 Å)", "H1, H2, H3 and H4": "1 C at 1.08 Å", "O": "1 C at 1.23 Å", "I": "1 C at 2.10 Å"}, "lowest_mixture_of_other_formulas": [{"formula": "C", "share_of_atoms": 0.483}, {"formula": "CH4", "space_group": "I-43m", "share_of_atoms": 0.295, "formation_energy_eV_per_atom": -0.258, "structure_is_from": "the Materials Project"}, {"formula": "(H3O)I·2H2O", "space_group": "Cc", "share_of_atoms": 0.153, "formation_energy_eV_per_atom": -0.923, "structure_is_by_analogy": true}, {"formula": "I2", "share_of_atoms": 0.069}], "energy_above_that_mixture_meV_per_atom": 224}, "measured": ["Measured at 295 K: a = 7.438 Å, b = 28.138 Å and c = 6.055 Å (Personal communication to COD, 2023; COD 3500136). The relaxed volume is 6.4% smaller. In the measured cell, the relaxed fractional coordinates put every atom but H within 0.06 Å of its measured place, and every H within 0.22 Å. A measured place of H is often rough, above all where it was found with X-rays, which hardly see H and put it too near the atom that it is bonded to. One C atom's nearest O in the measured crystal lies at 1.20 Å, and in the relaxed one those two lie 1.23 Å apart. Either the calculation or the measurement may be at fault, since published coordinates are often much less sure than the cell.", "Measured: volume 13.20 Å³/atom (295 K, diffraction)."], "structure": {"cell": {"a": 7.099, "b": 27.992, "c": 5.971}, "sites": [["C", "4c", 0.25, 0.25, 0], ["C", "8d", 0.1667, 0.1538, 0.4367], ["C", "8d", 0.1759, 0.1984, 0.3363], ["C", "8d", 0.18, 0.3366, 0.0097], ["C", "8d", 0.188, 0.3814, 0.108], ["C", "8d", 0.2355, 0.1143, 0.3222], ["C", "8d", 0.2474, 0.2962, 0.1224], ["H", "8d", 0.106, 0.1501, 0.602], ["H", "8d", 0.1213, 0.3324, 0.8433], ["H", "8d", 0.12, 0.2288, 0.4259], ["H", "8d", 0.1356, 0.4125, 0.0196], ["O", "4c", 0.25, 0.25, 0.7943], ["I", "8d", 0.2252, 0.0475, 0.4815]], "relaxed_in": "r²SCAN+rVV10", "before_relaxation": {"source": "a measured one from the Crystallography Open Database", "space_group": "Ccc2", "cell": {"a": 7.438, "b": 28.138, "c": 6.055}, "sites": [["C", "4c", 0.25, 0.25, 0], ["C", "8d", 0.1663, 0.1537, 0.433], ["C", "8d", 0.1746, 0.198, 0.3339], ["C", "8d", 0.1792, 0.3358, 0.017], ["C", "8d", 0.1855, 0.3807, 0.1166], ["C", "8d", 0.2378, 0.1145, 0.318], ["C", "8d", 0.2479, 0.2968, 0.1238], ["H", "8d", 0.1147, 0.1499, 0.5718], ["H", "8d", 0.128, 0.3324, 0.8777], ["H", "8d", 0.1288, 0.2245, 0.4069], ["H", "8d", 0.1375, 0.4071, 0.0448], ["O", "4c", 0.25, 0.25, 0.8023], ["I", "8d", 0.2254, 0.0483, 0.4783]]}}, "notes_on_the_results": {"notes": ["DFT reaches this structure both by itself and after a learned potential has taken the relaxation's first steps. No distortion of lower symmetry was looked for, except any that an order of spins or orbitals brings, so the crystal may be unstable against one.", "Its volume ends 6% smaller than in the measured structure from which it began. The calculation leaves out thermal and zero-point expansion.", "The strongest bonds, judged by their lengths, form separate C₁₃H₈OI₂ groups, and the shortest contact between those is H–O at 2.46 Å. Between atoms other than H it is C–O at 3.14 Å.", "No moments survive from a start with parallel spins.", "The band gap is indirect, from a point near k = (0, 1, 0.33) to the zone-boundary point k = (0, 1, 0). The least direct gap lies at a point near k = (0, 1, 0.2). Here k is in the reciprocal axes of the conventional cell."]}, "run_times": {"relaxation_and_ground_state": ["The learned potential PET-MAD, first guess at the structure, which DFT may not use (48 atoms): 12 s on 4 vCPUs (Intel Xeon).", "r²SCAN+rVV10 single point, 2 runs (48 atoms, 18 k-points, spin-polarised): 19 to 24 s each on 16 vCPUs (Intel Xeon).", "r²SCAN+rVV10 single point (48 atoms, 12 k-points): 27 s on 4 vCPUs (Intel Xeon).", "r²SCAN+rVV10 relaxation, 5 runs (48 atoms): from 12 s (24 k-points, 2 steps) to 40 s (18 k-points, 8 steps) on 16 vCPUs, summing to 1.7 min.", "r²SCAN+rVV10 single point with band energies, 2 runs (48 atoms, 24 k-points): 25 s (bands at 24 k-points) and 26 s (bands at 40 k-points) on 16 vCPUs (Intel Xeon).", "r²SCAN+rVV10+SOC single point with band energies, 2 runs (48 atoms, 12 k-points): 37 s (with a search for the band edges over many further k-points) and 48 s (bands at 12 k-points) on 16 vCPUs (Intel Xeon).", "Together these used 78 vCPU-minutes."]}}